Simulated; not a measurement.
{"formula": "Ce3CmZr4O14", "space_group": "R-3m", "property": "relaxed structure and formation energy", "method": {"name": "r²SCAN+U (U = 1 eV on Ce)", "program": "dft", "known_error": "On oxides and halides of Ce and uranium in our tests, it missed measured formation enthalpies by 0.04 eV per atom on average."}, "notes": ["DFT took every step of the relaxation. No distortion of lower symmetry was looked for, except any that an order of spins or orbitals brings, so the crystal may be unstable against one.", "The values with spin–orbit coupling rest on a further run, with no atom moved and the spins started along c. All the others leave it out.", "The hull is built from a list of measured and predicted phases of these elements, in the same method. Most of those were relaxed by a learned potential and then loosely by DFT, which in a few left the potential's cell as it was.", "The energies of the metals with a U, and of O₂, F₂ and Cl₂, each have a shift that is fitted to measured formation enthalpies.", "The density takes Cm's mass number as 247.", "A label such as Zr1 counts that element's sites, in the structure's order.", "Our list of phases has no other structure of this formula, so none was compared.", "Nearly all the compounds of Cm from which the hull is built are copies of like elements' compounds, so a missing competing phase is likelier than usual.", "Curium has no stable isotope, so this crystal is radioactive.", "The electrons with a U may settle in several states, and this is the lowest that a search found in this cell. The moment on Ce is the spin alone, without the orbital moment, which opposes the spin and is usually larger.", "The formation energy isn't corrected for spin–orbit coupling.", "In our tests on UO₂, CeO₂ and CeF₃, the gap in r²SCAN+U was about 1 to 3 eV too narrow (against the measured gaps in Chen and Kaltsoyannis, J. Phys. Chem. C 126, 11426, 2022; Lukens et al., Chemical Science, 2023; and Itoh et al., Journal of Luminescence, 2009).", "r²SCAN+U can choose the wrong magnetic order, or give one to a crystal that really has none."], "caution": "Some of these results are doubtful; see the notes after them.", "values": {"formation_energy_eV_per_atom": -3.855, "energy_above_hull_meV_per_atom": 0, "band_gap_eV": 1.54, "gap_is_direct": true, "least_direct_gap_eV": 1.54, "density_g_per_cm3": 6.74, "volume_Å3_per_atom": 14.06, "magnetic_order": "ferromagnetic", "kind_of_order_is_decided_in_this_method": false, "net_moment_μB_per_formula_unit": 10.0, "band_gap_with_spin_orbit_eV": 1.5, "dimensions_of_bonding": 3, "is_polar": false, "nearest_neighbours_Å": {"Zr–O": 2.09, "Cm–O": 2.31, "Ce–O": 2.33}, "neighbours": {"Ce": "8 O (2 at 2.33 and 6 at 2.61 Å)", "Cm": "8 O (2 at 2.31 and 6 at 2.60 Å, the nearest two 180° apart)", "Zr1 and Zr2": "6 O at 2.09 to 2.10 Å [ZrO₆ octahedron, angles 82 to 98°]", "O1": "1 Cm at 2.31 Å and 3 Ce at 2.33 Å", "O2": "2 Zr at 2.09 and 2.10 Å (130° apart) and 2 Ce at 2.61 Å", "O3": "2 Zr at 2.10 Å (129° apart), 1 Cm at 2.60 Å and 1 Ce at 2.61 Å"}, "shortest_distances_of_other_pairs_Å": {"Ce–Cm": 3.79, "Ce–Zr": 3.79, "Zr–Zr": 3.79, "Ce–Ce": 3.8, "Cm–Zr": 3.8}, "lowest_mixture_of_other_formulas": [{"formula": "Ce2Zr2O7", "space_group": "Fd-3m", "share_of_atoms": 0.5, "formation_energy_eV_per_atom": -3.888, "structure_is_from": "the Materials Project"}, {"formula": "CeCmZr2O7", "space_group": "Imma", "share_of_atoms": 0.5, "formation_energy_eV_per_atom": -3.822, "structure_is_by_analogy": true}], "energy_above_that_mixture_meV_per_atom": 0}, "structure": {"cell": {"a": 7.594, "c": 18.58}, "sites": [["Ce", "9d", 0.5, 0, 0.5], ["Cm", "3a", 0, 0, 0], ["Zr", "3b", 0, 0, 0.5], ["Zr", "9e", 0.5, 0, 0], ["O", "6c", 0, 0, 0.1241], ["O", "18h", 0.1387, 0.8613, 0.4443], ["O", "18h", 0.1396, 0.8604, 0.6943]], "relaxed_in": "r²SCAN+U (U = 1 eV on Ce)", "before_relaxation": {"source": "a guess, made by putting other elements into another crystal's structure, with its cell estimated from like compounds, by learned potentials and a fit to DFT's volumes", "space_group": "R-3m", "cell": {"a": 7.583, "c": 18.58}, "sites": [["Ce", "9d", 0.5, 0, 0.5], ["Cm", "3a", 0, 0, 0], ["Zr", "3b", 0, 0, 0.5], ["Zr", "9e", 0.5, 0, 0], ["O", "6c", 0, 0, 0.1257], ["O", "18h", 0.1396, 0.8604, 0.4447], ["O", "18h", 0.1403, 0.8597, 0.6946]]}}, "notes_on_the_results": {"notes": ["The lowest orders that were compared lie within 1 meV per magnetic atom of each other, so in this method the crystal would order only below about 10 K, if at all, unless other pairs of spins couple more strongly.", "Through its 8 O, Ce shares edges with 4 Ce, 2 Cm and 6 Zr. Through its 8 O, Cm shares edges with 6 Ce and 6 Zr. Through its 6 O, Zr1 shares edges with 6 Ce, and corners with 6 Zr (Zr–O–Zr 130°). Through its 6 O, Zr2 shares edges with 4 Ce and 2 Cm, and corners with 6 Zr (Zr–O–Zr 129 to 130°).", "The formation energy is relative to Ce's fitted energy, antiferromagnetic distorted double hcp Cm, ω-Zr (not its usual form) and O₂'s fitted energy.", "The relaxed crystal is itself among the listed phases, one built by analogy with a form of La₃NdZr₄O₁₄.", "The magnetic order is undecided, since the lowest states are too close to rank with confidence.", "The gap depends on the order: in r²SCAN+U and on the same k-points, another state, with opposed spins and no net moment, has a gap that is 0.06 eV wider.", "Occupations of the f shells' natural orbitals, out of 1 for each spin, with U = 1 eV on Ce: Ce, majority 0.99, 0.05, 0.03, 0.02 × 2, 0.01 × 2 and minority 0.04, 0.02, 0.01 × 4, 0.00.", "The band gap is direct, at Γ. Both edges of the gap belong to the majority spin."]}, "run_times": {"relaxation_and_ground_state": ["r²SCAN+U single point, 10 runs (spin-polarised): from 42 s (22 atoms, 16 k-points, light settings) to 1.8 min (44 atoms, 16 k-points, light settings) on 4 vCPUs (Intel Xeon), summing to 12 min.", "r²SCAN+U single point, 7 runs (spin-polarised): from 35 s (22 atoms, 128 k-points) to 8.0 min (44 atoms, 64 k-points) on 16 vCPUs (Intel Xeon), summing to 15 min.", "r²SCAN+U search for the lowest filling of the orbitals, 2 runs (22 atoms, 2×2×2 k-mesh, spin-polarised, light settings): 45 to 83 s each on 4 vCPUs (Intel Xeon).", "r²SCAN+U relaxation (22 atoms, 3×3×3 k-mesh, spin-polarised, 6 steps): 67 s on 16 vCPUs (Intel Xeon).", "r²SCAN+U single point with band energies, 2 runs (22 atoms, 128 k-points, spin-polarised): 71 s (bands at 3 k-points) and 86 s (bands at 32 k-points) on 16 vCPUs (Intel Xeon).", "r²SCAN+U single point with band energies (22 atoms, 3×3×3 k-mesh, bands at 9 k-points, spin-polarised): 86 s on 4 vCPUs (Intel Xeon).", "r²SCAN+U+SOC single point with band energies (22 atoms, 3×3×3 k-mesh, bands at 9 k-points): 4.0 min on 16 vCPUs (Intel Xeon).", "Together these used 7.0 vCPU-hours."]}}